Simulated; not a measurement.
{"formula": "PbLa3VO8", "space_group": "Cmcm", "property": "orbital make-up of the electronic states", "method": {"name": "r²SCAN, with Löwdin's projections of the states", "program": "our DFT code", "known_error": "In our tests on 61 crystals, our DFT code and VASP agreed within 0.05 eV on a centre and 1 point on a share nine times in ten, but another choice of orbitals often changes a share by 10 to 60% of itself, and typically moves a centre by 0.1 eV, or by 0.3 for an early metal's d and 0.7 for a metal's p."}, "notes": ["Our DFT code projects the states on free atoms' orbitals, made orthogonal by Löwdin's method, and our own script averages over energy, so counts and shares are approximate.", "A shell's centre is the mean energy of the middle 80% of its filled states, over all its element's atoms, and its marks are the means around their 10% and 90% points. Its count includes its share of the bonds, so a formally empty shell has one too.", "What a shell has below the lowest energy that is counted, as in the 2s bands of N, O and F, is left out, so its count can be short.", "Energies are from the valence-band top, and states are counted down to −12 eV, or −17 for Pb 6s. A shell may have gaps between its marks, so its centre is a mean and needn't be a level. Weight in a distant band can pull a mark far out, and the centre too.", "The shares of the highest filled and the lowest empty state are means over any states that are degenerate with them. Those within 0.3 eV can differ, since a flatter band nearby can outweigh that state.", "The rest of the states lies in shells that aren't named, such as most elements' outer s, or in no orbital, as between the atoms. Most metals' empty p shells aren't projected on, so their neighbours' counts and shares take in part of that weight.", "The d shell of La is wide enough to take in part of the neighbours' states, so its weight in the filled states can be too high.", "The f shell of La is empty in the free atom, so its count is mixed in from other states, and its weight in the filled states depends much on the projection.", "These states are calculated without spin–orbit coupling, which would split Pb 6p.", "The remaining notes are on the crystal's structure and ground state.", "In our tests on thirteen oxides of pentavalent V, the gap in r²SCAN was from 13% narrower than the measured one to 30% wider, and more often wider."], "structure": {"cell": {"a": 5.879, "b": 17.956, "c": 7.913}, "sites": [["Pb", "4c", 0, 0.2103, 0.25], ["La", "4c", 0, 0.0067, 0.25], ["La", "8f", 0, 0.3954, 0.5115], ["V", "4c", 0, 0.8133, 0.25], ["O", "8e", 0.2577, 0, 0], ["O", "8f", 0, 0.2404, 0.5742], ["O", "8g", 0.234, 0.8727, 0.25], ["O", "8g", 0.2479, 0.118, 0.25]], "relaxed_in": "r²SCAN", "starting_structure": "a measured one from the Crystallography Open Database"}, "values": {"filled_shells": {"Pb 6s": {"electrons_per_atom": 1.7, "centre_eV": -5.34, "lower_mark_eV": -6.8, "upper_mark_eV": -0.3}, "Pb 6p": {"electrons_per_atom": 1.0, "centre_eV": -2.56, "lower_mark_eV": -4.1, "upper_mark_eV": -0.4}, "La 5d": {"electrons_per_atom": 1.1, "centre_eV": -2.13, "lower_mark_eV": -3.8, "upper_mark_eV": -0.9}, "La 4f": {"electrons_per_atom": 0.2, "centre_eV": -1.17, "lower_mark_eV": -2.7, "upper_mark_eV": -0.4}, "V 3d": {"electrons_per_atom": 3.0, "centre_eV": -3.85, "lower_mark_eV": -4.2, "upper_mark_eV": -2.6}, "O 2p": {"electrons_per_atom": 4.8, "centre_eV": -2.05, "lower_mark_eV": -3.9, "upper_mark_eV": -0.6}}, "shares_within_0.3_eV_of_the_valence_band_top_percent": {"O 2p": 73, "Pb 6s": 12, "Pb 6p": 6, "La 4f": 2, "La 5d": 2, "V 3d": 1, "the rest": 3}, "shares_within_0.3_eV_of_the_conduction_band_bottom_percent": {"V 3d": 65, "O 2p": 22, "Pb 6p": 4, "La 5d": 3, "La 4f": 2, "the rest": 3}, "shares_of_the_highest_filled_state_percent": {"O 2p": 71, "Pb 6s": 14, "Pb 6p": 8, "La 4f": 2, "V 3d": 2, "La 5d": 1, "the rest": 2}, "shares_of_the_lowest_empty_state_percent": {"V 3d": 65, "O 2p": 19, "Pb 6p": 6, "La 5d": 5, "La 4f": 2, "the rest": 3}}, "ground_state": {"method": "r²SCAN", "program": "our DFT code", "energy_above_hull_meV_per_atom": 0, "magnetic_order": "none"}, "run_times": {"this_property": ["Our DFT code, r²SCAN single point with density of states (26 atoms, 100 k-points, 700-point k-mesh for the density of states): 63 s on 16 vCPUs (AMD EPYC)."]}}